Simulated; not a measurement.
{"formula": "CaCuO2", "space_group": "P4/mmm", "property": "lattice thermal conductivity", "of": {"temperature_K": 300}, "method": {"name": "the phonons' Boltzmann equation with three-phonon, four-phonon and isotope scattering but none by spins, and wave-like tunnelling between branches, on forces from r²SCAN", "program": "The DFT code, phono3py 4.13 and FourPhonon 1.3, with our own scripts for the force constants", "known_error": "In our test of r²SCAN near 300 K on 44 crystals that are bonded in three dimensions, it lay typically 13% above single crystals' measured values and 50% above polycrystals', and one in ten was off by a factor of 2. None of those was a metal or a magnet, or held hydrogen."}, "notes": ["The conductivity is a mean over directions, for the perfect lattice as it is at 0 K, whether or not that survives to this temperature.", "The force constants were fitted to the forces in 36 randomly displaced supercells, without the long-range forces of Born charges, for which the crystal's gap in r²SCAN is too narrow.", "The forces are those of the antiferromagnetic state that was calculated, at 0 K. Heat that the spins carry is left out, and so is their scattering of phonons. That scattering would lower the lattice's part, above all where the spins are disordered. In our test at 300 K, MnF₂, MnO and MnTe, and NiO and Fe₂O₃ with a U, came out at 0.7 to 1.4 times their measured conductivities, but Cr₂O₃ at 3.4 times.", "The strongest bonds set the cubic forces' share, which says little of a loosely held atom.", "The carriers' medians are weighted by the heat that each mode carries, and that of the free path needn't be the product of the other two. These medians follow whichever modes still carry the heat, so more scattering can raise them.", "Branches are counted from the lowest at each wavevector.", "The phonons' mesh has 3,825 wavevectors, and a listed mode's share of the heat is that of all its equivalent wavevectors together. The modes nearest Γ also stand for the longer waves that the mesh misses, so their shares, and those of the lowest frequencies, depend on the mesh.", "Tunnelling between branches is in the conductivity, and is left out of the shares of the heat and of the medians.", "The crystal is taken as perfectly ordered, and any mixing of its elements on one kind of site, as in a solid solution, would usually lower the conductivity, and greatly if their masses differ widely.", "The heat capacity and the diffusivity too are the vibrations' alone.", "Wavevectors q are in the reciprocal axes of the conventional cell.", "The remaining notes are on the crystal's structure and ground state.", "r²SCAN can choose the wrong magnetic order, or give one to a crystal that really has none."], "caution": "The crystal's structure or ground state is in some doubt; see the notes after the results.", "structure": {"cell": {"a": 3.837, "c": 3.162}, "sites": [["Ca", "1a", 0, 0, 0], ["Cu", "1d", 0.5, 0.5, 0.5], ["O", "2e", 0, 0.5, 0.5]], "relaxed_in": "r²SCAN", "starting_structure": "a guess, made by putting other elements into another crystal's structure, and relaxing or resizing it with learned potentials"}, "values": {"conductivity_W_per_m_K": 11, "conductivity_by_axis_W_per_m_K": {"a": 12, "b": 12, "c": 7.8}, "isotopically_pure_conductivity_W_per_m_K": 11, "conductivity_in_100_nm_grains_W_per_m_K": 8.4, "conductivity_by_axis_within_one_100_nm_grain_W_per_m_K": {"a": 9.1, "b": 9.1, "c": 7.0}, "frequency_below_which_heat_is_carried_in_100_nm_grains_cm-1": {"50%": 158, "90%": 308}, "percent_of_heat_by_the_lowest_three_branches_in_100_nm_grains": 60, "lattice_thermal_diffusivity_mm2_per_s": 3.6, "isochoric_heat_capacity_MJ_per_m3_K": 2.97, "heat_carriers": {"median_free_path_nm": 10, "median_speed_km_per_s": 4.0, "median_lifetime_ps": 2.9, "percent_of_heat_capacity_that_carries_half_the_heat": 4.8}, "frequency_below_which_heat_is_carried_cm-1": {"50%": 140, "90%": 289}, "percent_of_heat_by_frequency_cm-1": {"0 to 50": 13, "50 to 100": 20, "100 to 150": 23, "150 to 200": 17, "200 to 250": 12, "250 to 300": 7, "300 to 350": 3, "350 to 400": 0, "400 to 450": 1, "over 450": 5}, "percent_of_heat_by_branch": {"1": 15, "2": 27, "3": 25, "4": 5, "5": 8, "6": 5, "7 to 12": 15}, "modes_that_carry_the_most_heat": [{"branch": 2, "at": "q = (1/15, 0, 0)", "equivalent_wavevectors": 4, "frequency_cm-1": 30, "speed_km_per_s": 5.2, "lifetime_ps": 140, "percent_of_heat": 6.4}, {"branch": 3, "at": "q = (1/15, 1/15, 0)", "equivalent_wavevectors": 4, "frequency_cm-1": 72, "speed_km_per_s": 8.6, "lifetime_ps": 26, "percent_of_heat": 2.7}, {"branch": 3, "at": "q = (1/15, 1/15, 1/17)", "equivalent_wavevectors": 8, "frequency_cm-1": 75, "speed_km_per_s": 8.2, "lifetime_ps": 10, "percent_of_heat": 1.8}, {"branch": 2, "at": "q = (2/15, 0, 0)", "equivalent_wavevectors": 4, "frequency_cm-1": 60, "speed_km_per_s": 5.1, "lifetime_ps": 53, "percent_of_heat": 1.7}, {"branch": 3, "at": "q = (1/15, 0, 0)", "equivalent_wavevectors": 4, "frequency_cm-1": 48, "speed_km_per_s": 8.2, "lifetime_ps": 13, "percent_of_heat": 1.4}, {"branch": 3, "at": "q = (2/15, 1/15, 1/17)", "equivalent_wavevectors": 16, "frequency_cm-1": 111, "speed_km_per_s": 8.0, "lifetime_ps": 4.8, "percent_of_heat": 1.3}, {"branch": 1, "at": "q = (1/15, 0, 1/17)", "equivalent_wavevectors": 8, "frequency_cm-1": 35, "speed_km_per_s": 4.7, "lifetime_ps": 18, "percent_of_heat": 1.2}, {"branch": 3, "at": "q = (1/15, 0, 1/17)", "equivalent_wavevectors": 8, "frequency_cm-1": 53, "speed_km_per_s": 6.9, "lifetime_ps": 7.1, "percent_of_heat": 1.0}], "heat_capacity_weighted_anharmonic_linewidth_percent_of_frequency": 2.8, "cubic_forces_at_classical_thermal_displacements_percent_of_harmonic": 18, "four_phonon_percent_of_heat_carrying_phonons_scattering": 14, "tunnelling_percent_of_conductivity": 3}, "ground_state": {"method": "r²SCAN", "program": "dft", "energy_above_hull_meV_per_atom": 8, "magnetic_order": "antiferromagnetic"}, "notes_on_the_results": {"notes": ["The conductivity would be 20% higher without four-phonon scattering, and 2% lower in the relaxation-time approximation.", "Our own correction for the longest sound waves, which phono3py's mesh samples poorly, gives 7% of the conductivity.", "The grains' walls are taken to scatter every phonon. The conductivity in grains includes 0.35 W/(m K) of tunnelling, which was calculated again with the walls' scattering added to the modes' widths. The values by axis within one grain include tunnelling.", "Tunnelling isn't calculated again for the mean values without four-phonon scattering and with one isotope of each element, but is held at 0.34 W/(m K).", "By the fitted force constants, the lowest optical mode at Γ is 134 cm⁻¹, moving the atoms mostly along c, with 100% of its kinetic energy on O; and the lowest mode of the waves that double the cell, at X, is 95 cm⁻¹, moving the atoms mostly along c, with 61% of its kinetic energy on O and 39% on Ca. A mode can be low because its atoms are heavy, so these shares needn't show which atom is held most loosely.", "A separate calculation of its harmonic spectrum, by frozen waves, found no imaginary mode at its own wavevectors.", "The remaining notes are on the crystal's structure and ground state.", "The crystal's relaxation began in space group Cmme with 8 atoms in the primitive cell, and ended within 0.03 Å of the higher symmetry of space group P4/mmm.", "Learned potentials relaxed some other structures of this formula and put them higher, and DFT didn't calculate them, so one may still be lower.", "Without a U, the gap in r²SCAN of a compound with moments on an open d shell can be several times too narrow."]}, "run_times": {"this_property": ["Drawing of randomly displaced supercells: 1 s on 4 vCPUs (AMD EPYC).", "r²SCAN single point, 40 runs (spin-polarised): from 39 s (48 atoms, 32 k-points) to 3.7 min (80 atoms, 60 k-points) on 16 vCPUs (AMD EPYC), summing to 52 min.", "phono3py and FourPhonon, phonon Boltzmann transport with three-phonon scattering and randomly sampled four-phonon processes, after a fit of force constants to given forces (4 atoms, 3,825 three-phonon q-points): 2.9 min on 16 vCPUs (AMD EPYC).", "Together these used 15 vCPU-hours."]}}